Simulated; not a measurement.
{"formula": "Bi4MnFe3O12", "space_group": "P1", "property": "spontaneous polarisation and its reversal", "method": {"name": "r²SCAN+U (U = 1.7 eV on Mn and 2.5 eV on Fe), by the Berry phase along a path from a relaxed non-polar structure, at 0 K", "program": "The DFT code, with our own scripts for that structure, the path, the branch and the barrier", "known_error": "In our tests on 22 ferroelectric phases, the polarisation at 0 K was typically 28% from the one measured at finite temperature and usually too high, by half or more in all five with barriers under 5 meV per atom. At worst it was 6.6 times the measured one in SrBi₂Ta₂O₉ and 3.5 times in Sn₂P₂S₆, or 1.9 and 2.3 times other published values, which we took up only after seeing those misses. No measurement tests the barrier or the field."}, "notes": ["The polarisation is the change from the reference, a non-polar structure halfway to the reversed crystal, on the one branch that the Berry phase follows over 10 points of a path from there to the crystal, which are interpolated and not relaxed. It is the charge that this route carries, and one that moves other atoms, or turns whole molecules, can give another size or the opposite sign.", "The components add as vectors along the cell's oblique axes, and so aren't projections.", "The shifts of the crystal's sites run from the reference to the crystal, and are measured from the mean of the O atoms.", "References were sought only in the crystal's primitive cell. An antipolar order that needs a larger cell wasn't tried, and could lie far lower, even below the crystal.", "Where a cation has a lone pair, as Pb, Bi and Sn can, r²SCAN can greatly overstate the polar distortion, as it did in PbTiO₃ and Sn₂P₂S₆.", "The values leave out spin–orbit coupling.", "The remaining notes are on the crystal's structure and ground state.", "In our tests on oxides, the gap in r²SCAN with a U missed measured ones by 0.5 eV on average, and was about as often too wide as too narrow.", "r²SCAN+U can choose the wrong magnetic order, or give one to a crystal that really has none."], "caution": "Some of these results are doubtful; see the notes after them.", "structure": {"cell": {"a": 5.581, "b": 5.659, "c": 9.569, "alpha": 88.4, "beta": 73.52, "gamma": 60.9}, "sites": [["Bi", "1a", 0, 0, 0], ["Bi", "1a", -0.0013, 0.5124, 0.5019], ["Bi", "1a", 0.493, 0.2612, 0.7545], ["Bi", "1a", 0.5125, 0.7364, 0.2539], ["Mn", "1a", 0.8534, 0.0782, 0.3575], ["Fe", "1a", 0.3383, 0.323, 0.1134], ["Fe", "1a", 0.3346, 0.8403, 0.6125], ["Fe", "1a", 0.8312, 0.5876, 0.8629], ["O", "1a", 0.1218, 0.1301, 0.1957], ["O", "1a", 0.1501, -0.006, 0.4564], ["O", "1a", 0.1334, 0.6456, 0.7004], ["O", "1a", 0.1419, 0.1674, 0.7569], ["O", "1a", 0.144, 0.4839, 0.9661], ["O", "1a", 0.1613, 0.6285, 0.2645], ["O", "1a", 0.635, 0.4996, 0.4475], ["O", "1a", 0.6292, 0.6253, 0.7205], ["O", "1a", 0.6328, 0.9674, 0.9528], ["O", "1a", 0.6514, 0.0895, 0.2212], ["O", "1a", 0.6609, 0.9516, 0.5115], ["O", "1a", 0.6519, 0.4238, 0.0093]], "relaxed_in": "r²SCAN+U (U = 1.7 eV on Mn and 2.5 eV on Fe)", "starting_structure": "a calculated one from the Materials Project"}, "values": {"spontaneous_polarisation_μC_per_cm2": 101, "switching_barrier_upper_bound_meV_per_atom": 46.5, "polar_well_depth_upper_bound_meV_per_atom": null, "ideal_switching_field_upper_bound_MV_per_cm": null, "its_components_along_the_axes_μC_per_cm2": {"a": -121, "b": 67.9, "c": 42.4}, "quanta_between_branches_μC_per_cm2": {"a": 35.6, "b": 36.1, "c": 61.1}, "shifts_along_the_polarisation_Å": {"Bi1": 0.61, "Bi2": 0.36, "Bi3": 0.75, "Bi4": 0.92, "Mn": 0.19, "Fe1": 0.29, "Fe2": 0.24, "Fe3": 0.29, "O1": -0.07, "O2": -0.05, "O3": -0.26, "O4": 0.31, "O5": -0.22, "O6": -0.2, "O7": 0.18, "O8": 0.26, "O9": -0.23, "O10": -0.05, "O11": 0.08, "O12": 0.25}, "reference_band_gap_eV": 1.6, "reference_energy_above_the_crystal_meV_per_atom": null, "reference_structure": {"space_group": "P-1", "cell": {"a": 5.542, "b": 5.555, "c": 9.584, "alpha": 75.22, "beta": 73.62, "gamma": 62.03}, "sites": [["Bi", "2i", 0.1558, 0.0863, 0.6228], ["Bi", "2i", 0.4278, 0.392, 0.8632], ["Mn", "1a", 0, 0, 0], ["Fe", "1h", 0.5, 0.5, 0.5], ["Fe", "2i", 0.2558, 0.2367, 0.2491], ["O", "2i", 0.1217, 0.6849, 0.636], ["O", "2i", 0.2211, 0.0303, 0.1176], ["O", "2i", 0.2313, 0.5527, 0.0888], ["O", "2i", 0.3024, 0.9084, 0.8356], ["O", "2i", 0.3299, 0.4606, 0.3556], ["O", "2i", 0.4246, 0.8959, 0.4038]]}}, "ground_state": {"method": "r²SCAN+U", "program": "dft", "energy_above_hull_meV_per_atom": 17, "magnetic_order": "ferrimagnetic"}, "notes_on_the_results": {"notes": ["Relaxed with its symmetry held, the reference came out 10.9 meV per atom above the crystal. It is given with its own axes, origin and order of sites.", "The path has a hump, 44% of the way from the crystal to the reference. It may be far smaller or absent on a better path, and another route could be easier. Without the hump, the barrier would be the reference's own height.", "The ideal field, which is too unsure to be given as a value, came out as at most 21.4 MV/cm, from the path's steepest slope of the energy against the polarisation, with the whole crystal turning over at once. Real crystals switch at far lower fields, by moving the walls between domains, if they don't break down first.", "The path has a gap at every point that was calculated.", "With a U this crystal's electrons have several states, which weren't searched again in the reference. That could therefore lie lower, so its energy, the well's depth and the field aren't given as values. Where a reference slides back into the crystal, it is relaxed again from a symmetric filling of the orbitals, which can leave it tens of meV per atom too high."]}, "run_times": {"this_property": ["r²SCAN+U relaxation (20 atoms, 40 k-points, spin-polarised, 8 steps): 40 s on 16 vCPUs (AMD EPYC).", "r²SCAN+U single point (20 atoms, 168 k-points, spin-polarised): 48 s on 16 vCPUs (AMD EPYC).", "r²SCAN+U single point with band energies, 3 runs (20 atoms, 168 k-points, spin-polarised): from 64 s (bands at 30 k-points) to 79 s (bands at 147 k-points) on 16 vCPUs (AMD EPYC), summing to 3.6 min.", "r²SCAN+U single point with Berry-phase polarisation, 12 runs (20 atoms, 75 k-points, spin-polarised): 25 to 33 s each on 16 vCPUs (AMD EPYC), summing to 6.1 min.", "Together these used 3.0 vCPU-hours."]}}